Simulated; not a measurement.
{"formula": "HfSiO4", "space_group": "I4_1/amd", "property": "a dopant's or impurity's charge states, levels and formation energy", "of": {"defect": "B on Hf's site"}, "series": ["Guests on Hf's site in HfSiO4 (I4_1/amd)", "B on Hf's site in different crystals"], "results": {"r²SCAN": {"method": {"name": "r²SCAN supercell at one k-point, searched from several starting structures in PBEsol, corrected for its size, and set against HSE06's band edges, with the energies of the states that are stable or nearly so from a larger supercell of 252 atoms", "program": "VASP 6.6.1 for the supercells and the alignment of the band edges, and our DFT code for the host's permittivities, gap in HSE06 and competing phases, with our own scripts for the search, the relaxations and the size correction", "known_error": "As it's run here, 23 levels of single acceptors were 0.20 eV from measured ones on average, or 48% of their mean depth, and mostly too deep. It gave no value for 1 more, which may be the harder ones. The tests of the method as it's run here weren't blind: the calculation, and our rules for which values count, were refined after results on those cases had been seen, though nothing was fitted to them. With earlier builds and no larger supercell, a blind test missed our pass mark on 15 acceptors, whose depths were 0.20 eV from measured ones on average (75% of the mean depth), and mostly too large. Localised holes have come out as much as 0.8 eV too deep, which for Zn in Ga₂O₃ was 108% of the measured depth. Formation energies were checked only for 8 interstitial 3d metals in Si, and were 0.43 eV (16%) from measured ones on average, and mostly too low.", "formation_energies": "They are VASP's, all lowered by 0.19 eV, which is our DFT code's difference from it on single points at a charge of −1, each with its own elements. That is because VASP's PAW files here are lighter."}, "values": {"host_band_gap_in_HSE06_eV": 7.25, "stable_charges": [3, 2, 0, -1], "further_charges_may_be_stable": true, "transition_levels": [{"charges": "+3/+2", "above_valence_band_eV": 0.55, "below_conduction_band_eV": 6.7}, {"charges": "+2/0", "above_valence_band_eV": null, "below_conduction_band_eV": null}, {"charges": "0/-1", "rests_on": "the carrier's orbital in the distorted cell without it, which avoids self-interaction", "above_valence_band_eV": 1.89, "below_conduction_band_eV": 5.35, "kind": "hole localised at the defect"}], "formation_energy_with_fermi_level_at_valence_band_top_eV": {"+3": 3.57, "+2": 4.12, "+1": 4.79, "0": 5.29, "-1": 7.18}, "formation_energy_with_fermi_level_in_mid_gap_eV": 3.56, "growth_for_these_energies": {"favours_the_defect": "most", "chemical_potentials_from_elements_at_0_K_eV": {"B": -4.7, "Hf": -9.45}, "in_equilibrium_with": ["O₂ gas at 1000 K and 1 bar", "solid B₂O₃ from the Materials Project", "solid SiO₂ from the Materials Project"]}, "unpaired_electrons": {"+3": 0, "+2": 1, "0": 1, "-1": 0}, "capture_of_a_carrier": {"charge_before": 0, "captures": "electron", "zero_phonon_line_eV": 5.35, "relaxation_energy_eV": 1.32, "mean_phonon_energy_meV": 81, "huang_rhys_factor": 16.3, "classical_barrier_to_nonradiative_capture_eV": 3.09, "emission_peak_if_radiative_eV": 4.04, "emission_width_at_300_K_eV": 0.8}}, "bader_charges": {"method": "Bader's partition of r²SCAN's density in our DFT code, on VASP's structures and spins, in units of e. They are usually much smaller than formal charges.", "by_the_cell's_charge": {"+3": {"guest": 2.45, "atom_that_it_replaces": 2.81, "nearest_neighbours": [{"element": "O", "count": 3, "mean_charge": -1.64, "in_the_perfect_crystal": -1.53}]}, "+2": {"guest": 2.45, "atom_that_it_replaces": 2.81, "nearest_neighbours": [{"element": "O", "count": 3, "mean_charge": -1.63, "in_the_perfect_crystal": -1.53}]}, "−1": {"guest": 2.45, "atom_that_it_replaces": 2.81, "nearest_neighbours": [{"element": "O", "count": 3, "mean_charge": -1.64, "in_the_perfect_crystal": -1.53}]}}}, "second_code": {"method": "Our DFT code repeated the stable states in r²SCAN as single points on VASP's structures and spins, with its own PAW files and its own energies of the elements. It then searched each for a lower electronic state, with the spin free and the atoms held. The structures, the band edges, any change in a larger supercell and any hydrogen-like estimate are taken from the first calculation, so those aren't checked. For a localised carrier only the closed shell at its structure was repeated, since its energy is taken from that.", "levels_above_valence_band": {"(+3/+2)": {"VASP_eV": 0.55, "dft_eV": 0.62, "difference_as_percent_of_the_gap": 1.0}, "(0/−1)": {"VASP_eV": 1.89, "dft_eV": 1.91, "difference_as_percent_of_the_gap": 0.2}}, "formation_energy_from_the_elements_in_mid_gap": {"VASP_eV": 8.5, "dft_eV": 8.31, "difference_as_percent": -2.2}, "search_by_charge": {"+3": "It found no state more than 0.05 eV lower.", "+2": "It found no state more than 0.05 eV lower.", "−1": "It found no state more than 0.05 eV lower."}}, "g0w0": {"method": "Our DFT code ran G₀W₀ from r²SCAN, without spin–orbit coupling, on the host's own cell, with a k-mesh of 3×3×3, and on the defect's closed shells, with the supercell's 96 sites and one k-point. A closed shell's quasiparticle gives the level with the atoms held, and our own code corrects that for the cell's size, taking its charge as a point. VASP's energy of the relaxation that follows is added where an electron leaves, and subtracted where one arrives. A level that takes several electrons at once is the mean of its steps. These levels weren't converged in the cell's size or checked against measurements, and a d or f level can depend strongly on the functional from which G₀W₀ starts.", "host's_gap_eV": 8.12, "levels": {"(+3/+2)": {"r²SCAN's_level_as_percent_of_HSE06's_gap": 8, "G₀W₀'s_level_above_its_valence_band_eV": 1.18, "as_percent_of_its_gap": 14, "steps": [{"from_charge": 3, "to_charge": 2, "G₀W₀'s_level_with_the_atoms_held_eV": 5.08, "r²SCAN's_relaxation_energy_eV": 4.04, "change_in_a_larger_supercell_eV": 0.13}]}}}}, "HSE06": {"method": {"name": "HSE06 supercell at one k-point, with the atoms relaxed from where r²SCAN left them after a search in PBEsol, and corrected for its size, with r²SCAN's changes of energy in a larger supercell of 252 atoms", "program": "Our DFT code, after the semilocal runs in VASP 6.6.1, with our own scripts for the search, the relaxations and the size correction", "known_error": "As it's run here, 22 levels of single acceptors were 0.12 eV from measured ones on average, or 29% of their mean depth. It gave no value for 2 more, which may be the harder ones. The tests of the method as it's run here weren't blind: the calculation, and our rules for which values count, were refined after results on those cases had been seen, though nothing was fitted to them. It usually binds a localised hole less deeply than the study in r²SCAN does."}, "values": {"host_band_gap_eV": 7.25, "stable_charges": [3, 2, 1, -1], "further_charges_may_be_stable": true, "transition_levels": [{"charges": "+3/+2", "above_valence_band_eV": 0.64, "below_conduction_band_eV": 6.6}, {"charges": "+2/+1", "above_valence_band_eV": 0.76, "below_conduction_band_eV": 6.49}, {"charges": "+1/-1", "above_valence_band_eV": 1.36, "below_conduction_band_eV": 5.88}]}}, "DD-RSH-CAM": {"method": {"name": "DD-RSH-CAM supercell at one k-point, with the atoms relaxed from where r²SCAN left them after a search in PBEsol, and from its own state with a further hole, and corrected for its size, with r²SCAN's changes of energy in a larger supercell of 252 atoms", "program": "Our DFT code, after the semilocal runs in VASP 6.6.1, with our own scripts for the search, the relaxations and the size correction", "known_error": "As it's run here, 20 levels of single acceptors were 0.53 eV from measured ones on average, or 122% of their mean depth, and mostly too deep. We count that as a miss. It gave no value for 4 more, which may be the harder ones. The tests of the method as it's run here weren't blind: the calculation, and our rules for which values count, were refined after results on those cases had been seen, though nothing was fitted to them. Localised holes have come out over 1 eV too deep, which for Li in MgO is over 150% of the measured depth."}, "values": {"host_band_gap_eV": 8.89, "stable_charges": [3, 2, 1, 0, -1], "transition_levels": [{"charges": "+3/+2", "above_valence_band_eV": 1.49, "below_conduction_band_eV": 7.4}, {"charges": "+2/+1", "above_valence_band_eV": 2.06, "below_conduction_band_eV": 6.83}, {"charges": "+1/0", "above_valence_band_eV": 2.2, "below_conduction_band_eV": 6.69}, {"charges": "0/-1", "above_valence_band_eV": 2.62, "below_conduction_band_eV": 6.27}], "capture_of_a_carrier": {"charge_before": 0, "captures": "electron", "zero_phonon_line_eV": 6.27, "relaxation_energy_eV": 1.64, "mean_phonon_energy_meV": 85, "huang_rhys_factor": 19.3, "classical_barrier_to_nonradiative_capture_eV": 3.29, "emission_peak_if_radiative_eV": 4.64, "emission_width_at_300_K_eV": 0.91}, "further_charges_may_be_stable": true}}}, "formation_energy_from_the_elements_in_mid_gap": {"about": "The guest comes from its element at 0 K, and any atom that it replaces returns to its own, so no compound limits their chemical potentials. The Fermi level is in the middle of HSE06's gap, and each method has its own lowest charge there. The elements have r²SCAN's structures and magnetic orders in each method, but for weak moments and moves worth under 0.05 eV, and any change that r²SCAN found in a larger supercell is added in each, unless the notes on HSE06 say otherwise. Unless it's noted otherwise, the r²SCAN and rev-vdW-DF2 values are VASP's, shifted by our DFT code's difference from it on single points in r²SCAN. The HSE06 value comes from the same code and supercells as its levels, with no dispersion forces. The rev-vdW-DF2 value comes from single points in VASP on r²SCAN's structures and spins, at each charge within 0.5 eV of the lowest in r²SCAN. HSE06's and rev-vdW-DF2's formation energies haven't been checked against measurements. HSE06's value rests on elemental Hf, and a hybrid is poorly suited to a metal with partly filled d bands.", "r²SCAN": {"program": "VASP, shifted towards our DFT code", "charge": -1, "energy_eV": 8.31}, "HSE06": {"program": "our DFT code", "charge": -1, "energy_eV": 8.13, "by_charge_with_fermi_level_at_valence_band_top_eV": {"+3": 7.63, "+2": 8.28, "+1": 9.03, "−1": 11.75}}, "rev-vdW-DF2": {"program": "VASP, shifted towards our DFT code", "charge": -1, "energy_eV": 7.94}, "agreement": {"on_the_sign": "they agree", "spread_eV": 0.37, "spread_as_percent_of_the_mean_size": 5}}, "explaining_quantities": {"about": "These are for the first supercell, and the charges that came out stable, except those whose energy is only an estimate. Each functional relaxes from the last one's structure, and stops once it's predicted to gain under 8 meV more (16 in r²SCAN, after its first step), so distances may be a few hundredths of an Å off its own minimum, or still the last one's. One k-point can split bonds that should be equal, by as much as 6% for a soft centre in a narrow gap, and so a splitting of that size doesn't show a real distortion. A guest's move off its site may be false too. Orbitals are Kohn–Sham ones at the supercell's one k-point, which misses the band edges, and count from that functional's own valence-band top with no correction for the cell's charge, so they aren't transition levels. The nearest atoms needn't all be bonded.", "host_band_edges_on_r²SCAN's_structure_with_the_mean_potentials_aligned": {"r²SCAN": {"valence_band_top_eV": 0.0, "conduction_band_bottom_eV": 5.95}, "HSE06": {"valence_band_top_eV": -0.82, "conduction_band_bottom_eV": 6.43}}, "host_static_permittivity_in_r²SCAN_principal_values": [11.6, 11.6, 11.6], "r²SCAN": {"moments_and_shares": "within VASP's atomic spheres", "nearest_atoms_of_the_replaced_atom_Å": {"O": [2.11, 2.11, 2.11, 2.11, 2.26, 2.26, 2.26, 2.26]}, "by_charge": {"+3": {"nearest_atoms_Å": {"O": [1.38, 1.4, 1.42, 2.53, 2.61], "Hf": [2.73], "Si": [2.77, 2.81]}, "guest_off_its_site_Å": 1.43, "largest_move_of_a_host_atom_Å": 1.82, "the_cell's_moment_μB": 0, "highest_filled_orbital": {"eV": 0.0, "percent_on_the_guest": 0}, "lowest_empty_orbital": {"eV": 3.37, "percent_on_the_guest": 0}}, "+2": {"nearest_atoms_Å": {"O": [1.38, 1.4, 1.42, 2.6, 2.71, 2.82], "Hf": [2.71], "Si": [2.76]}, "guest_off_its_site_Å": 1.45, "largest_move_of_a_host_atom_Å": 1.31, "the_cell's_moment_μB": 1, "moment_on_the_guest_μB": 0.0, "highest_filled_orbital": {"eV": 0.28, "percent_on_the_guest": 0}, "lowest_empty_orbital": {"eV": 1.54, "percent_on_the_guest": 0}}, "0": {"nearest_atoms_Å": {"O": [1.38, 1.39, 1.41, 2.62, 2.93], "Hf": [2.72], "Si": [2.76, 2.82]}, "guest_off_its_site_Å": 1.42, "largest_move_of_a_host_atom_Å": 0.32, "percent_of_the_trapped_carrier_on_the_guest": 0}, "-1": {"nearest_atoms_Å": {"O": [1.38, 1.39, 1.41, 2.61, 2.93], "Hf": [2.74], "Si": [2.76, 2.82]}, "guest_off_its_site_Å": 1.41, "largest_move_of_a_host_atom_Å": 0.32, "the_cell's_moment_μB": 0, "highest_filled_orbital": {"eV": 0.39, "percent_on_the_guest": 0}, "lowest_empty_orbital": {"eV": 5.84, "percent_on_the_guest": 1}}}}, "HSE06": {"moments_and_shares": "Hirshfeld's and Voronoi's, in our DFT code", "nearest_atoms_of_the_replaced_atom_Å": {"O": [2.12, 2.12, 2.12, 2.12, 2.26, 2.26, 2.26, 2.26]}, "by_charge": {"+3": {"nearest_atoms_Å": {"O": [1.37, 1.39, 1.4, 2.58, 2.6], "Hf": [2.71], "Si": [2.76, 2.81]}, "largest_move_of_a_host_atom_Å": 1.84, "the_cell's_moment_μB": 0, "highest_filled_orbital": {"eV": 0.02, "percent_on_the_guest": 0}, "lowest_empty_orbital": {"eV": 5.62, "percent_on_the_guest": 1}}, "+2": {"nearest_atoms_Å": {"O": [1.37, 1.38, 1.4, 2.59, 2.71], "Hf": [2.69], "Si": [2.75, 2.81]}, "guest_off_its_site_Å": 1.47, "largest_move_of_a_host_atom_Å": 1.36, "the_cell's_moment_μB": 1, "moment_on_the_guest_μB": 0.0, "highest_filled_orbital": {"eV": 0.41, "percent_on_the_guest": 0}, "lowest_empty_orbital": {"eV": 3.38, "percent_on_the_guest": 0}}, "+1": {"nearest_atoms_Å": {"O": [1.38, 1.38, 1.39, 2.58, 2.91], "Hf": [2.71], "Si": [2.75, 2.81]}, "largest_move_of_a_host_atom_Å": 0.92, "the_cell's_moment_μB": 0, "highest_filled_orbital": {"eV": 0.4, "percent_on_the_guest": 0}, "lowest_empty_orbital": {"eV": 5.88, "percent_on_the_guest": 0}}, "-1": {"nearest_atoms_Å": {"O": [1.37, 1.39, 1.4, 2.62, 2.94], "Hf": [2.73], "Si": [2.75, 2.81]}, "guest_off_its_site_Å": 1.41, "largest_move_of_a_host_atom_Å": 0.33, "the_cell's_moment_μB": 0, "highest_filled_orbital": {"eV": 0.45, "percent_on_the_guest": 0}, "lowest_empty_orbital": {"eV": 7.11, "percent_on_the_guest": 2}}}}, "DD-RSH-CAM": {"moments_and_shares": "Hirshfeld's and Voronoi's, in our DFT code", "nearest_atoms_of_the_replaced_atom_Å": {"O": [2.13, 2.13, 2.13, 2.13, 2.26, 2.26, 2.26, 2.26]}, "by_charge": {"+3": {"nearest_atoms_Å": {"O": [1.37, 1.38, 1.39, 2.59, 2.63], "Hf": [2.71], "Si": [2.76, 2.79]}, "guest_off_its_site_Å": 1.46, "largest_move_of_a_host_atom_Å": 1.88, "the_cell's_moment_μB": 0, "highest_filled_orbital": {"eV": 0.03, "percent_on_the_guest": 0}, "lowest_empty_orbital": {"eV": 7.63, "percent_on_the_guest": 1}}, "+2": {"nearest_atoms_Å": {"O": [1.36, 1.38, 1.39, 2.57, 2.74], "Hf": [2.68], "Si": [2.75, 2.79]}, "guest_off_its_site_Å": 1.49, "largest_move_of_a_host_atom_Å": 1.41, "the_cell's_moment_μB": 1, "moment_on_the_guest_μB": 0.0, "highest_filled_orbital": {"eV": 0.44, "percent_on_the_guest": 0}, "lowest_empty_orbital": {"eV": 5.76, "percent_on_the_guest": 0}}, "+1": {"nearest_atoms_Å": {"O": [1.37, 1.38, 1.39, 2.57, 2.93], "Hf": [2.7], "Si": [2.75, 2.8]}, "guest_off_its_site_Å": 1.46, "largest_move_of_a_host_atom_Å": 0.95, "the_cell's_moment_μB": 0, "highest_filled_orbital": {"eV": 0.42, "percent_on_the_guest": 0}, "lowest_empty_orbital": {"eV": 7.96, "percent_on_the_guest": 0}}, "0": {"nearest_atoms_Å": {"O": [1.36, 1.38, 1.39, 2.61, 2.95], "Hf": [2.7], "Si": [2.75, 2.8]}, "largest_move_of_a_host_atom_Å": 0.35, "the_cell's_moment_μB": 1, "moment_on_the_guest_μB": 0.0, "highest_filled_orbital": {"eV": 0.42, "percent_on_the_guest": 0}, "lowest_empty_orbital": {"eV": 4.58, "percent_on_the_guest": 0}}, "-1": {"nearest_atoms_Å": {"O": [1.36, 1.38, 1.39, 2.61, 2.95], "Hf": [2.72], "Si": [2.75, 2.8]}, "largest_move_of_a_host_atom_Å": 0.35, "the_cell's_moment_μB": 0, "highest_filled_orbital": {"eV": 0.44, "percent_on_the_guest": 0}, "lowest_empty_orbital": {"eV": 8.74, "percent_on_the_guest": 1}}}}}, "structure": {"host": {"relaxed_in": "r²SCAN", "relaxed_by": "our DFT code", "origin_choice": 2, "cell": {"a": 6.581, "c": 5.971}, "sites": [["Hf", "4a", 0, 0.75, 0.125], ["Si", "4b", 0, 0.25, 0.375], ["O", "16h", 0, 0.0654, 0.1948]], "starting_structure": "a measured one from the Crystallography Open Database"}, "defect_in_r²SCAN": {"supercell_vectors_Å": [[6.581, -6.581, 5.971], [6.581, 6.581, 5.971], [-6.581, -6.581, 5.971]], "the_16_nearest_atoms_from_the_guest_by_charge_Å": {"+3": [["O", -0.77, -1.15, -0.1], ["O", 0.91, 0.56, -0.9], ["O", 0.13, 0.64, 1.26], ["O", -1.73, 1.48, -1.1], ["O", 2.21, -1.27, 0.54], ["Hf", 2.4, 0.81, 1.02], ["Si", -1.12, 0.78, 2.41], ["Si", -1.01, -2.44, 0.97], ["O", -1.07, -0.58, -2.64], ["O", -2.39, 0.8, 1.49], ["Si", 2.18, 0.72, -2.01], ["O", 1.03, -2.49, -1.64], ["O", 0.18, -2.49, 2.05], ["O", -3.08, 0.9, -1.04], ["O", -1.38, 1.97, -2.42], ["Si", 2.25, -2.5, -0.56]], "+2": [["O", -0.78, -1.13, -0.08], ["O", 0.94, 0.53, -0.89], ["O", 0.13, 0.65, 1.25], ["O", 2.19, -1.29, 0.53], ["Hf", 2.38, 0.8, 1.02], ["O", -1.2, 2.1, -1.22], ["Si", -1.12, 0.74, 2.41], ["O", -1.08, -0.5, -2.56], ["Si", -1.03, -2.45, 0.95], ["O", -2.4, 0.76, 1.53], ["Si", 2.19, 0.71, -2.02], ["O", 1.02, -2.48, -1.65], ["O", 0.15, -2.56, 2.04], ["Hf", -1.06, -2.45, -2.11], ["Si", 2.24, -2.51, -0.57], ["O", -3.3, 0.78, -0.95]], "0": [["O", 1.14, 0.76, 0.11], ["O", -0.55, -0.91, 0.9], ["O", -0.61, -0.14, -1.27], ["O", 1.28, -2.23, -0.51], ["Hf", -0.8, -2.4, -1.0], ["Si", -0.76, 1.11, -2.41], ["Si", 2.47, 0.99, -0.94], ["O", 0.58, 1.03, 2.68], ["O", -0.76, 2.41, -1.53], ["Si", -0.72, -2.15, 2.03], ["O", -2.96, 1.02, 0.19], ["O", 2.5, -1.05, 1.66], ["O", 2.51, -0.2, -2.02], ["O", -0.72, 3.12, 1.04], ["Si", 2.52, -2.26, 0.57], ["Hf", 2.49, 1.01, 2.16]], "-1": [["O", 1.14, 0.76, 0.1], ["O", -0.55, -0.91, 0.9], ["O", -0.61, -0.16, -1.27], ["O", 1.28, -2.22, -0.51], ["Hf", -0.8, -2.42, -1.01], ["Si", -0.76, 1.09, -2.42], ["Si", 2.47, 1.0, -0.94], ["O", 0.58, 1.04, 2.68], ["O", -0.75, 2.39, -1.55], ["Si", -0.72, -2.16, 2.03], ["O", -2.96, 1.0, 0.19], ["O", 2.5, -1.04, 1.66], ["O", 2.52, -0.2, -2.02], ["Si", 2.51, -2.26, 0.58], ["O", -0.75, 3.21, 0.94], ["Hf", 2.49, 1.02, 2.15]]}}}, "notes": {"on all the methods": ["Charges from +3 to −1 were calculated, in a supercell of 96 atoms whose images lie 11.1 Å apart. There, at one mean-value k-point, away from Γ, VASP relaxed 81 defect structures with PBEsol, and then, with r²SCAN, the best at each charge that the defect held. A relaxation stops, often at its first step in the second functional, once it is predicted to gain under 4 meV more in the first or 8 meV in the second (16 after its first step), and that gain is counted. One that runs out of steps may have up to 50 meV left. The size correction (after Kumagai and Oba) uses a static permittivity of 11.6. Of the structures in PBEsol, 52 began from random distortions, at charges of +3, +2, +1, 0 and −1, and nine of these came to no usable end. Where PBEsol left other forms near the best there, the lowest few were relaxed in r²SCAN too. Last, two in PBEsol began from the best structure of a nearby charge. That stage found no clearly lower state that is counted.", "Only the nearest neighbours are listed, so longer bonds may be left out.", "Every value leaves out spin–orbit coupling, which in r²SCAN hardly changes the host's gap.", "The host was relaxed with its symmetry kept. On a coarser k-mesh that both codes took, VASP's gap with the supercell's PAW files differs from our DFT code's in HSE06 by −0.108 eV (−1.5%), and in DD-RSH-CAM by −0.195 eV (−2.2%). The conduction-band bottom is set by our DFT code's gap, so depths below it from VASP's cells would change by as much against VASP's own.", "DD-RSH-CAM's share of exact exchange comes from the electronic permittivity in r²SCAN, and wasn't made self-consistent. Fitted to the screening in the random-phase approximation on r²SCAN's bands, its inverse range is 1.49 Å⁻¹.", "The search can still miss a lower structure. In 91 settled defects of a random sample, twelve further random starting structures at each charge that they held lowered the least energy at some Fermi level by over 0.1 eV in 11, in r²SCAN's first supercell. The median of those falls was 0.4 eV (17% of the gap), and the largest 1.9 eV. Counting unstable charges too, 27 of 424 states fell by over 0.1 eV. This record's values include no such further random structures.", "To scale any error here, 0.1 eV is 1.4% of this crystal's gap in HSE06. The tests and other runs of ours that the methods' notes cite mostly used earlier builds of the programs."], "on r²SCAN": ["Aligned by the mean electrostatic potential, HSE06's valence-band top lies 0.82 eV below r²SCAN's, and its conduction-band bottom 0.48 eV above r²SCAN's, whose gap is 5.95 eV with the supercell's settings. Unless it is said below, a deep level stays put while those edges move, so its depth changes by that edge's shift.", "With r²SCAN, VASP also relaxed the states that are stable or nearly so in a larger supercell, of 252 atoms whose images lie 14.5 Å apart, and corrected them likewise. That changed their energies by +0.05 eV at +3, +0.18 eV at +2, +0.01 eV at +1, +0.03 eV at 0 with the hole trapped and +0.12 eV at −1. The results include those changes, while the structures and the relaxation that follows a capture are the first cell's. Any other charge takes the change of the nearest one that was repeated without a trapped carrier. Counting from the valence-band top, the first cell alone gave (+3/+2) at 0.42 eV; (+2/0) unsettled at 0.66 eV; (0/−1) at 1.81 eV. A still larger cell might move (+3/+2) and the formation energy by up to as much again, either way.", "The level (+2/0) isn't settled, since if the localised hole comes out too deep, it comes out too near the valence band. The crossing (+2/−1) doesn't depend on that, and lies 1.02 eV above the valence-band top. At the level (0/−1) the hole is localised on a single O (one with 1 Hf and 1 Si neighbours). Its energy is taken from the orbital that it empties, in the distorted cell with that orbital filled, since r²SCAN would spread it out, and moves with the valence-band top from r²SCAN to HSE06.", "At a charge of −1, it has 3 O at 1.38 to 1.41 Å, where Hf had 8 O at 2.12 to 2.26 Å (of which 5 O are now 2.93 to 3.57 Å away), and lies 1.4 Å off the site. At a charge of +2, with one unpaired electron and 63% of the atoms' spin on one O, it has 3 O at 1.38 to 1.42 Å, where Hf had 8 O at 2.12 to 2.26 Å (of which 5 O are now 2.71 to 3.54 Å away), and lies 1.4 Å off the site, and one O atom has moved 1.3 Å off its site, and two O have formed a bond of 1.38 Å. At a charge of +3, it has 3 O at 1.38 to 1.42 Å, where Hf had 8 O at 2.12 to 2.26 Å (of which 5 O are now 2.53 to 3.41 Å away), and lies 1.4 Å off the site, and one O atom has moved 1.8 Å off its site, and two O have formed a bond of 1.45 Å. At a charge of 0 the defect has the localised hole. 82% of its orbital is on one O. The O's bond to Si, of 1.59 Å, lengthens by 0.09 Å, and its bond to Hf, of 2.06 Å, lengthens by 0.28 Å. The O moves 0.22 Å relative to those neighbours.", "At a charge of +1 it or the atoms near it can rearrange, but the best such structure that was found misses being stable by 0.09 eV where it comes nearest: it has 3 O at 1.40 Å, where Hf had 8 O at 2.12 to 2.26 Å (of which 5 O are now 2.92 to 3.65 Å away), and lies 1.4 Å off the site, and one O atom has moved 0.9 Å off its site, and two O have formed a bond of 1.49 Å.", "At a charge of 0 the defect can capture an electron from the conduction-band bottom, which frees 5.35 eV. The atoms then move, by 2.4 amu^½ Å in mass-weighted distance, and give 1.32 eV to phonons, so the emission peaks at 4.04 eV. Of that relaxation, 0.35 eV is the correction for the cell's size, mostly for the ions' polarisation beyond it. The motion and its forces are only those within the cell. By the forces that set off that motion, the phonons' mean energy is 81 meV, and so the Huang–Rhys factor is 16. That makes the band 0.77 eV wide at half its height in the cold, and 0.80 eV at 300 K. The two states' parabolas cross 3.1 eV up, which is the classical barrier to capture without light. Any error in HSE06's gap passes into these energies. Stiff modes rule the phonons' mean energy, so the Huang–Rhys factor is a lower bound. The electron is taken from its band's edge, though by this method it first traps itself in this crystal, by 0.55 eV, which would lower the zero-phonon line by as much. In our tests of an earlier version of this method in GaN, emission peaks were 0.15 to 0.9 eV too low, or 4 to 26% of its gap.", "By this method a hole also traps itself in the perfect crystal, by 0.36 eV, so no more than the rest of its depth binds it to the defect.", "These numbers aren't settled, and are only for information. Counted from the valence-band top, the runs put the level (+2/0) at 0.58 eV.", "O₂ is taken as no richer than at 1000 K and 1 bar, and all else is at 0 K. With the Fermi level less than 0.07 eV below the conduction-band bottom its energy is below zero, so it would form until it had pushed the Fermi level back.", "The level (+3/+2) lies inside r²SCAN's own valence band, and would leave the gap if it moved with that edge to HSE06's. HSE06 often makes so wide a gap too narrow, by a few tenths of an eV or, in the widest, by over 2 eV, so levels may lie further from one edge or both than is given, and one just inside the true gap may be missed. The edges' error also passes into the formation energies of charged states, and of those with a shallow or localised carrier.", "At a charge of +3 or +2, some of the holes are in a bond between the host's own O atoms. In r²SCAN the lowest such bond that we found in the perfect crystal, calculated likewise, has its own level (+2/0) 0.18 eV below the valence-band top. The perfect crystal wasn't tried with several such bonds, which may attract each other, so a level at which a second one forms may still be the host's.", "The chemical potentials rest on energies at 0 K in r²SCAN, by our DFT code, of the elements, the host and any competing phases, each relaxed within its symmetry and searched for lower magnetic states in small cells. Those phases were picked from lists of known and predicted crystals by earlier calculations and learned potentials' estimates, so one may have been missed. Unmeasured cells that seem to be only the host with a little of the guest weren't counted.", "Between the charges +3 and +2 this B's Bader charge changes by only 0.01 e, so the carriers that make that difference probably lie mostly on the host's atoms.", "Between the charges +2 and −1 this B's Bader charge changes by only 0.01 e, so the carriers that make that difference probably lie mostly on the host's atoms.", "This B has no valence electron left to give once the defect's charge is −1, so at +3 the further holes are on the host's atoms."], "on HSE06": ["Our DFT code then relaxed the perfect cell and six of the defect's structures in HSE06, on the same lattice. The perfect cell's atoms moved by up to 0.01 Å, which gained 0.07 eV, and the defect's structures were given the same moves beforehand. The valence-band top and the gap of 7.24 eV are HSE06's by our DFT code for the crystal's own cell, whose atoms were relaxed likewise, but on a k-mesh and with its symmetry kept. That hardly changed the gap.", "At each structure's end our DFT code searched for a lower electronic state, with the net spin free. The atoms were held in that search, so it can miss a state that is lower only once they have moved. For the states that count it found none more than 0.03 eV lower.", "With r²SCAN, VASP also relaxed the states that are stable or nearly so in a larger supercell, of 252 atoms whose images lie 14.5 Å apart, and corrected them likewise. That changed their energies by +0.05 eV at +3, +0.18 eV at +2, +0.01 eV at +1, +0.03 eV at 0 and +0.12 eV at −1. HSE06 wasn't run in that cell, and its energies at those charges are given the same changes. A still larger cell might move a level by up to as much again, either way. Any other charge takes the change of the nearest one that was repeated without a trapped carrier. Where its own hole is spread and not trapped, that state takes the change of the one without it.", "As the Fermi level rises through the gap, the defect's charge goes from +3 to +2, then +1, then −1. (+3/+2) lies 0.64 eV above the valence-band top and 6.60 eV below the conduction-band bottom. (+2/+1) lies 0.76 eV above the valence-band top and 6.49 eV below the conduction-band bottom. (+1/−1) lies 1.36 eV above the valence-band top and 5.88 eV below the conduction-band bottom. It takes more than one electron at once, but there the charge 0 lies 0.03 eV higher, so near that a negative U isn't shown.", "Counting from the valence-band top, the study from r²SCAN's energies, in the same gap, has (+3/+2) at 0.55 eV; (+2/0) unsettled at 0.58 eV; (0/−1) at 1.89 eV. That study's energy at a charge of 0 isn't plain r²SCAN's, whose self-interaction tends to spread a carrier. The trapped hole's energy is taken from its orbital, as calculated in the same structure without that carrier.", "At a charge of −1, it has 3 O at 1.37 to 1.40 Å, where Hf had 8 O at 2.12 to 2.26 Å (of which 5 O are now 2.94 to 3.57 Å away), and lies 1.4 Å off the site. At a charge of +1, it has 3 O at 1.38 Å, where Hf had 8 O at 2.12 to 2.26 Å (of which 5 O are now 2.91 to 3.66 Å away), and lies 1.4 Å off the site, and one O atom has moved 0.9 Å off its site, and two O have formed a bond of 1.45 Å. At a charge of +2, with one unpaired electron and 67% of the atoms' spin on one O, it has 3 O at 1.37 to 1.40 Å, where Hf had 8 O at 2.12 to 2.26 Å (of which 5 O are now 2.71 to 3.56 Å away), and lies 1.5 Å off the site, and one O atom has moved 1.4 Å off its site, and two O have formed a bond of 1.32 Å. At a charge of +3, it has 3 O at 1.37 to 1.40 Å, where Hf had 8 O at 2.12 to 2.26 Å (of which 5 O are now 2.58 to 3.43 Å away), and lies 1.4 Å off the site, and one O atom has moved 1.8 Å off its site, and two O have formed a bond of 1.41 Å.", "The defect's own relaxation in HSE06 gained 0.11 eV at +3, 0.14 eV at +2, 0.06 eV at +1, 0.03 eV at 0 and 0.03 eV at −1. With self-interaction taken out, the study in r²SCAN traps a hole 1.89 eV from the valence-band top, at a charge of 0. Methods can differ by half an eV or more on such a carrier, even on one structure.", "The following capture's numbers are only for information, and aren't settled, since one of its two states isn't counted as stable. At a charge of 0 the defect can capture an electron from the conduction-band bottom, which frees 5.91 eV. Of that relaxation, 0.35 eV is the correction for the cell's size, mostly for the ions' polarisation beyond it. The motion and its forces are only those within the cell. By the forces that set off that motion, the phonons' mean energy is 84 meV, and so the Huang–Rhys factor is 17. That makes the band 0.82 eV wide at half its height in the cold, and 0.85 eV at 300 K. The two states' parabolas cross 3.5 eV up, which is the classical barrier to capture without light. Any error in HSE06's gap passes into these energies. This capture is at the level (0/−1), 1.33 eV above the valence-band top and 5.91 eV below the conduction-band bottom. That isn't among the levels above, since the state at a charge of 0 misses being stable by 0.03 eV where it comes nearest. In that state, with one unpaired electron and 82% of the atoms' spin on one O, it has 3 O at 1.37 to 1.40 Å, where Hf had 8 O at 2.12 to 2.26 Å (of which 5 O are now 2.94 to 3.57 Å away), and lies 1.4 Å off the site.", "The charge +2 is stable by only 0.06 eV, which is within this method's error, so it may not be stable at all. HSE06 often makes so wide a gap too narrow, by a few tenths of an eV or, in the widest, by over 2 eV, so levels may lie further from one edge or both than is given, and one just inside the true gap may be missed.", "The search can miss holes that are trapped on separate anions, and the hybrid was given a further start for them only where its notes say so, on one choice of atoms. So a state with several holes may lie lower than any here, by some tenths of an eV or more, which would move or add levels on the valence band's side.", "At a charge of +3, some of the holes are in a bond between the host's own O atoms. In HSE06 the lowest such bond that we found in the perfect crystal, calculated likewise, has its own level (+2/0) 0.07 eV below the valence-band top. To move two of the defect's holes into one far away would cost 1.54 eV at +3. The perfect crystal wasn't tried with several such bonds, which may attract each other, so a level at which a second one forms may still be the host's.", "This B has no valence electron left to give once the defect's charge is −1, so at +1 and +3 the further holes are on the host's atoms."], "on DD-RSH-CAM": ["Our DFT code then relaxed the perfect cell and seven of the defect's structures in DD-RSH-CAM, on the same lattice. The perfect cell's atoms moved by up to 0.01 Å, which gained 0.30 eV, and the defect's structures were given the same moves beforehand. The valence-band top and the gap of 8.89 eV are DD-RSH-CAM's by our DFT code for the crystal's own cell, whose atoms were relaxed likewise, but on a k-mesh and with its symmetry kept. That narrowed the gap by 0.03 eV. DD-RSH-CAM's share of exact exchange falls from 100% at short range to 27% at long range, which is the inverse of the crystal's electronic permittivity, and is half way between at 0.3 Å. Where a band edge is made of d levels whose shell isn't full, DD-RSH-CAM's gap can be far too wide: by 1 to 3 eV in the monoxides from MnO to NiO (Liu et al., 2020, J. Phys.: Condens. Matter 32, 015502). In our tests it is 0.7 eV too wide in TiO₂, whose shell is empty, and in LiCoO₂, whose cobalt has no moment, it is 6.5 eV where HSE06 gives 4.2.", "At each structure's end our DFT code searched for a lower electronic state, with the net spin free. The atoms were held in that search, so it can miss a state that is lower only once they have moved. For the states that count it found none more than 0.03 eV lower.", "At a charge of +1 the defect was also relaxed from this hybrid's state at a charge of 0, with a further hole put on another O nearby, which gave no clearly lower state with that hole trapped.", "With r²SCAN, VASP also relaxed the states that are stable or nearly so in a larger supercell, of 252 atoms whose images lie 14.5 Å apart, and corrected them likewise. That changed their energies by +0.05 eV at +3, +0.18 eV at +2, +0.01 eV at +1, +0.03 eV at 0 and +0.12 eV at −1. DD-RSH-CAM wasn't run in that cell, and its energies at those charges are given the same changes. A still larger cell might move a level by up to as much again, either way. Any other charge takes the change of the nearest one that was repeated without a trapped carrier. Where its own hole is spread and not trapped, that state takes the change of the one without it.", "As the Fermi level rises through the gap, the defect's charge goes from +3 to +2, then +1, then 0, then −1. (+3/+2) lies 1.49 eV above the valence-band top and 7.40 eV below the conduction-band bottom. (+2/+1) lies 2.06 eV above the valence-band top and 6.83 eV below the conduction-band bottom. (+1/0) lies 2.20 eV above the valence-band top and 6.69 eV below the conduction-band bottom. (0/−1) lies 2.62 eV above the valence-band top and 6.27 eV below the conduction-band bottom.", "Counting from the valence-band top, the study from r²SCAN's energies, in HSE06's gap of 7.2 eV, has (+3/+2) at 0.55 eV; (+2/0) unsettled at 0.58 eV; (0/−1) at 1.89 eV. That puts (+3/+2) 6.70 eV and (0/−1) 5.35 eV below HSE06's conduction-band bottom. That study's energy at a charge of 0 isn't plain r²SCAN's, whose self-interaction tends to spread a carrier. The trapped hole's energy is taken from its orbital, as calculated in the same structure without that carrier.", "At a charge of −1, it has 3 O at 1.36 to 1.39 Å, where Hf had 8 O at 2.13 to 2.26 Å (of which 5 O are now 2.95 to 3.59 Å away), and lies 1.4 Å off the site. At a charge of 0, with one unpaired electron and 87% of the atoms' spin on one O, it has 3 O at 1.36 to 1.39 Å, where Hf had 8 O at 2.13 to 2.26 Å (of which 5 O are now 2.95 to 3.60 Å away), and lies 1.4 Å off the site. At a charge of +1, it has 3 O at 1.38 Å, where Hf had 8 O at 2.13 to 2.26 Å (of which 5 O are now 2.93 to 3.69 Å away), and lies 1.5 Å off the site, and one O atom has moved 1.0 Å off its site, and two O have formed a bond of 1.43 Å. At a charge of +2, with one unpaired electron and 72% of the atoms' spin on one O, it has 3 O at 1.36 to 1.39 Å, where Hf had 8 O at 2.13 to 2.26 Å (of which 5 O are now 2.74 to 3.61 Å away), and lies 1.5 Å off the site, and one O atom has moved 1.4 Å off its site, and two O have formed a bond of 1.31 Å. At a charge of +3, it has 3 O at 1.37 to 1.39 Å, where Hf had 8 O at 2.13 to 2.26 Å (of which 5 O are now 2.63 to 3.47 Å away), and lies 1.5 Å off the site, and one O atom has moved 1.9 Å off its site, and two O have formed a bond of 1.39 Å.", "The defect's own relaxation in DD-RSH-CAM gained 0.26 eV at +3, 0.29 eV at +2, 0.13 eV at +1, 0.07 eV at 0 and 0.07 eV at −1. With self-interaction taken out, the study in r²SCAN traps a hole 1.89 eV from the valence-band top, at a charge of 0. Methods can differ by half an eV or more on such a carrier, even on one structure.", "At a charge of 0 the defect can capture an electron from the conduction-band bottom, which frees 6.27 eV. The atoms then move, by 2.5 amu^½ Å in mass-weighted distance, and give 1.64 eV to phonons, so the emission peaks at 4.64 eV. Of that relaxation, 0.36 eV is the correction for the cell's size, mostly for the ions' polarisation beyond it. The motion and its forces are only those within the cell. By the forces that set off that motion, the phonons' mean energy is 85 meV, and so the Huang–Rhys factor is 19. That makes the band 0.88 eV wide at half its height in the cold, and 0.91 eV at 300 K. The two states' parabolas cross 3.3 eV up, which is the classical barrier to capture without light. Any error in DD-RSH-CAM's gap passes into these energies. Stiff modes rule the phonons' mean energy, so the Huang–Rhys factor is a lower bound. This hybrid's light, as it's calculated here, wasn't checked against measurement.", "The charge +1 is stable by only 0.07 eV, which is within this method's error, so it may not be stable at all. In the study in r²SCAN, the last hole at a charge of +1 is bound hardly more deeply, if at all, than one that traps itself in the perfect crystal, which gains 0.36 eV with its self-interaction avoided. So it may belong or pass to the host, and that charge may not be stable.", "The search didn't go past a charge of +3, at which two O are bonded to each other. Such a state can often take a further hole, so a higher charge may be stable.", "The search can miss holes that are trapped on separate anions, and the hybrid was given a further start for them only where its notes say so, on one choice of atoms. So a state with several holes may lie lower than any here, by some tenths of an eV or more, which would move or add levels on the valence band's side.", "At a charge of +3, some of the holes are in a bond between the host's own O atoms. In DD-RSH-CAM the lowest such bond that we found in the perfect crystal, calculated likewise, has its own level (+2/0) 0.98 eV above the valence-band top. To move two of the defect's holes into one far away would cost 1.59 eV at +3. The perfect crystal wasn't tried with several such bonds, which may attract each other, so a level at which a second one forms may still be the host's.", "This B has no valence electron left to give once the defect's charge is −1, so at +1 and +3 the further holes are on the host's atoms."]}, "run_times": ["HSE06 single point, with a search for lower states, in our DFT code (96 atoms): 19 s on one H200.", "HSE06 relaxation, with a search for lower states, in our DFT code (96 atoms): 14 s on one H200.", "HSE06 band edges of the host in our DFT code (12 atoms): 18 s on 16 vCPUs (AMD EPYC).", "HSE06 relaxation of the host's own cell in our DFT code (12 atoms): 39 s on 8 vCPUs (AMD EPYC).", "HSE06 band edges of the host in our DFT code (12 atoms): 88 s on 8 vCPUs (Intel Xeon).", "HSE06 relaxation, with a search for lower states, in our DFT code, 6 runs (96 atoms): 689 to 3,923 s each on 8 vCPUs (Intel Xeon).", "DD-RSH-CAM single point, with a search for lower states, in our DFT code (96 atoms): 42 s on one H200.", "DD-RSH-CAM relaxation, with a search for lower states, in our DFT code (96 atoms): 26 s on one H200.", "DD-RSH-CAM band edges of the host in our DFT code (12 atoms): 33 s on 16 vCPUs (AMD EPYC).", "DD-RSH-CAM relaxation of the host's own cell in our DFT code (12 atoms): 637 s on 8 vCPUs (Intel Xeon).", "DD-RSH-CAM band edges of the host in our DFT code (12 atoms): 148 s on 8 vCPUs (Intel Xeon).", "DD-RSH-CAM relaxation, with a search for lower states, in our DFT code, 7 runs (96 atoms): 1,804 to 10,244 s each on 8 vCPUs (AMD EPYC, Intel Xeon).", "HSE06 single point, with a search for lower states, in our DFT code (96 atoms): 713 s on 8 vCPUs (Intel Xeon).", "DD-RSH-CAM single point, with a search for lower states, in our DFT code (96 atoms): 1,162 s on 8 vCPUs (Intel Xeon).", "HSE06 single point of a reference in our DFT code, 2 runs (2 to 12 atoms): 20 to 61 s each on 8 vCPUs (AMD EPYC).", "r²SCAN single point, with a search for lower states, in our DFT code, 5 runs (96 atoms): 91 to 432 s each on 8 vCPUs (AMD EPYC, Intel Xeon).", "r²SCAN single point of a reference in our DFT code, 2 runs (2 to 12 atoms): 4 to 7 s each on 8 vCPUs (AMD EPYC).", "G₀W₀ of the host in our DFT code (12 atoms): 10 s on 16 vCPUs (AMD EPYC).", "G₀W₀ of a doped supercell in our DFT code (96 atoms): 101 s on 16 vCPUs (AMD EPYC)."]}